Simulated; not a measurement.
{"material": "amorphous Fe₃₀Co₂₈Ni₂₂Zr₂₀", "nominal_atomic_percent": {"Co": 28.0, "Fe": 30.0, "Ni": 22.0, "Zr": 20.0}, "how_its_cells_were_made": "The learned potential PET-OMat-S 1.0 cooled 4 melts of about 100 atoms (starting temperature 1700 to 1900 K) at 14 to 15 K/ps, with its pressure corrected to DFT's, to 45% of their starting temperature, and then to 300 K in a few ps. VASP, in r²SCAN at one k-point, with collinear spin from a ferromagnetic start, then relaxed each glass's atoms and volume at 0 K. So fast a quench leaves more disorder than a real glass has, and the composition may really crystallise or unmix.", "cell": "Number 4 of 4. One cell's values scatter about the glass's.", "atoms_in_the_cell": {"Co": 28, "Fe": 30, "Ni": 22, "Zr": 20}, "structure": {"method": "A learned potential's quench, relaxed in r²SCAN by VASP.", "cubic_cell_side_angstrom": 11.013, "positions_angstrom": {"Co": [[4.76, 10.11, 3.96], [1.32, 3.42, 7.42], [6.26, 10.25, 6.12], [8.4, 7.96, 3.84], [7.27, 6.33, 5.38], [10.97, 3.67, 4.97], [7.16, 10.34, 8.35], [7.94, 10.9, 10.57], [7.6, 1.13, 6.7], [5.1, 6.72, 9.56], [2.48, 9.63, 7.79], [1.03, 4.88, 10.0], [3.56, 6.46, 0.39], [3.7, 7.01, 7.5], [1.24, 0.14, 3.82], [1.26, 6.93, 4.24], [8.97, 9.04, 8.91], [10.57, 7.21, 9.77], [3.9, 10.34, 1.74], [5.63, 0.71, 2.32], [1.01, 2.42, 2.95], [8.87, 5.41, 3.37], [6.5, 6.64, 3.17], [8.3, 7.08, 1.39], [9.46, 4.92, 9.25], [3.26, 2.16, 7.53], [3.75, 4.01, 6.24], [5.55, 5.31, 7.02]], "Fe": [[1.68, 5.2, 5.87], [2.47, 6.72, 2.47], [4.49, 8.02, 2.5], [4.54, 8.68, 0.1], [0.72, 9.23, 2.55], [6.82, 8.76, 10.18], [8.1, 6.75, 10.03], [0.83, 6.98, 0.77], [6.91, 1.54, 9.19], [5.87, 3.02, 7.44], [5.53, 10.99, 10.77], [10.24, 4.37, 7.15], [8.47, 2.9, 8.1], [4.58, 2.28, 9.63], [9.44, 0.59, 8.58], [2.37, 8.76, 1.02], [2.6, 9.08, 4.13], [2.02, 2.64, 9.8], [5.98, 6.73, 0.71], [0.73, 6.02, 7.95], [8.13, 0.58, 1.84], [0.43, 4.99, 3.06], [7.81, 5.16, 7.37], [7.38, 2.21, 3.23], [10.36, 7.25, 2.7], [9.13, 6.92, 7.86], [9.62, 3.14, 2.69], [0.22, 9.82, 9.05], [6.27, 8.47, 4.66], [1.72, 2.08, 5.44]], "Ni": [[5.12, 3.03, 2.64], [3.27, 1.18, 3.41], [10.72, 2.82, 9.15], [4.6, 9.04, 8.83], [9.39, 9.85, 2.98], [10.31, 1.96, 6.75], [4.21, 8.98, 6.18], [1.6, 0.17, 1.38], [10.83, 8.89, 4.71], [3.2, 0.11, 5.65], [0.49, 2.82, 0.7], [1.14, 1.04, 8.23], [4.53, 5.45, 2.38], [2.14, 4.64, 1.14], [5.74, 4.46, 4.5], [1.91, 7.84, 6.22], [10.97, 8.3, 7.36], [0.19, 0.76, 10.46], [7.3, 10.9, 4.13], [10.44, 0.84, 1.79], [6.26, 2.19, 0.52], [4.69, 4.28, 0.3]], "Zr": [[4.23, 6.62, 4.95], [3.45, 4.74, 8.79], [2.95, 3.96, 3.75], [8.94, 2.33, 10.95], [2.18, 7.71, 9.47], [6.66, 4.4, 9.68], [8.13, 3.59, 5.34], [4.8, 0.29, 7.8], [9.78, 1.02, 4.38], [8.72, 9.44, 6.11], [3.36, 2.13, 1.07], [10.06, 6.44, 5.45], [2.74, 10.83, 10.1], [10.04, 5.09, 0.71], [7.06, 4.47, 1.8], [6.45, 7.76, 7.5], [5.25, 1.72, 5.0], [6.8, 9.29, 1.93], [9.95, 9.32, 0.45], [0.74, 10.58, 6.3]]}}, "density": {"method": "The volume that VASP's r²SCAN gave after the learned potential's quench.", "known_error": "Against 31 measured amorphous metals it was 3% high on average, and its root-mean-square error in a change was 9%.", "g_per_cm3": 8.01}}